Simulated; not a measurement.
{"formula": "KFe2Se3", "space_group": "Cmcm", "property": "band gap and magnetic moments under pressure", "method": {"name": "r²SCAN, from cells of slightly less and more volume with the shape and atoms relaxed, at 0 K", "program": "dft", "known_error": "In our tests of r²SCAN on nine mostly stiff crystals without moments, the gap's dE/d ln V was on average 1.0 eV from the measured one and its dE/dP 7 meV per GPa, though a soft crystal's error per GPa can be many times that, and those tests say nothing of a magnet's slopes."}, "notes": ["The remaining notes are on the crystal's structure and ground state.", "r²SCAN can choose the wrong magnetic order, or give one to a crystal that really has none."], "caution": "The crystal's structure or ground state is in some doubt; see the notes after the results.", "values": {"gap_slope_with_pressure_meV_per_GPa": -69.2, "gap_slope_with_log_volume_eV": 1.27, "least_direct_gap_slope_with_log_volume_eV": 1.23, "log_moment_slope_with_log_volume": 0.19, "hydrostatic_bulk_modulus_GPa": 18.3}, "structure": {"cell": {"a": 9.346, "b": 11.753, "c": 5.694}, "sites": [["K", "4c", 0, 0.1664, 0.25], ["Fe", "8e", 0.355, 0, 0], ["Se", "4c", 0, 0.6227, 0.25], ["Se", "8g", 0.2185, 0.8849, 0.25]], "relaxed_in": "r²SCAN", "starting_structure": "a calculated one from the Materials Project"}, "ground_state": {"method": "r²SCAN", "program": "dft", "energy_above_hull_meV_per_atom": 0, "band_gap_eV": 1.2, "magnetic_order": "antiferromagnetic"}, "notes_on_the_results": {"notes": ["With 2% less and more volume (steps of 0.02 in ln V), and the shape and atoms relaxed, in the same magnetic order, the pressure changes by +0.39 and −0.34 GPa, which is a bulk modulus of 18.3 GPa. Each 1% of volume changes a by 0.32%, b by 0.52% and c by 0.16%.", "The r²SCAN gap changes by −26 meV when squeezed and by +25 meV when stretched, so dE/d ln V is 1.27 eV and dE/dP is −69.2 meV per GPa.", "The least direct gap changes by −25 meV when squeezed and by +24 meV when stretched, so its dE/d ln V is 1.23 eV and its dE/dP is −67.0 meV per GPa.", "The integral of the spin density's size, which is 1.19 μB per atom, changes by −0.40% when squeezed and by +0.37% when stretched, so d ln m/d ln V is 0.19.", "The remaining notes are on the crystal's structure and ground state.", "Without a U, the gap in r²SCAN of a compound with moments on an open d shell can be several times too narrow."]}, "run_times": {"this_property": ["r²SCAN relaxation in a fixed cell, 7 runs (24 atoms, 60 k-points, spin-polarised): from 38 s (1 step) to 2.1 min (6 steps) on 16 vCPUs (AMD EPYC), summing to 8.1 min.", "r²SCAN single point with band energies, 3 runs (24 atoms, 60 k-points, bands at 36 k-points, spin-polarised): 49 s to 1.7 min each on 16 vCPUs, summing to 3.7 min.", "Together these used 3.1 vCPU-hours."]}}